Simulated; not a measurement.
{"formula": "FeSb2S4", "space_group": "Pnma", "property": "sound speeds, the Debye temperature, and rough estimates of the thermal conductivity", "method": {"name": "Christoffel's equation for sound, starting from the crystal as relaxed in PBE", "program": "dft", "run_in": "PBE", "by_quantity": ["Debye temperature, longitudinal speed of sound, transverse speed of sound: PBE, from the elastic constants"], "in_general": "The elastic constants, from strained cells in the ground state's own method, give the speeds and the Debye temperature. Cahill's model gives the conductivity of a glass, and Slack's formula a rough one for the crystal, with no scattering calculated and the anharmonicity guessed from Poisson's ratio. In our test on 51 measured crystals, with r²SCAN's elastic constants, Slack's was typically off by a factor of 2.6, either way. The ground state's own program gives the stresses. Our own scripts fit the elastic constants to them, and apply the published formulas."}, "values": {"longitudinal_sound_speed_of_a_polycrystal_in_km/s": 3.96, "shear_sound_speed_of_a_polycrystal_in_km/s": 2.28, "Debye_mean_of_the_sound_speeds_in_km/s": 2.5, "highest_sound_speed_in_any_direction_in_km/s": 5.06, "lowest_sound_speed_in_any_direction_in_km/s": 2.0, "acoustic_impedance_of_a_polycrystal_in_MRayl": 19.8, "Debye_temperature_from_the_elastic_constants_in_K": 273, "least_lattice_thermal_conductivity_at_300_K_by_Cahill's_model_in_W/(m_K)": 0.6, "lattice_thermal_conductivity_at_300_K_by_Slack's_formula_in_W/(m_K)": 1.7}, "structure": {"cell": {"a": 11.292, "b": 3.638, "c": 13.839}, "sites": [["Fe", "4c", 0.1697, 0.25, 0.1582], ["Sb", "4c", 0.0305, 0.25, 0.6139], ["Sb", "4c", 0.3504, 0.25, 0.4232], ["S", "4c", 0.0969, 0.25, 0.3068], ["S", "4c", 0.2157, 0.25, 0.7151], ["S", "4c", 0.2679, 0.25, 0.0145], ["S", "4c", 0.438, 0.25, 0.5977]], "relaxed_in": "PBE", "starting_structure": "a measured one from the Crystallography Open Database"}, "notes_on_the_results": {"notes": ["Sound, from the elastic constants by the DFT code's PBE: in a polycrystal 3.96 km/s lengthwise and 2.28 in shear, from a bulk modulus of 43.7 GPa, a shear modulus of 25.9 GPa and a density of 5.00 g/cm³. Its acoustic impedance is 19.8 MRayl.", "The three waves' speeds in km/s are 3.74, 2.43 and 2.13 along a; 5.06, 2.43 and 2.25 along b; 3.33, 2.25 and 2.13 along c. Over all directions they range from 2.00 to 5.06.", "Debye temperature: 273 K, from a mean speed of 2.50 km/s, which is over the single crystal's directions and weights the slowest waves most.", "Cahill's model gives 0.60 W/(m K) at 300 K for the conductivity that its lattice would have as a glass, which is roughly the least that it could have.", "Slack's formula gives 1.7 W/(m K) at 300 K, for 28 atoms in the primitive cell and a Grüneisen parameter of 1.51, which is only guessed from Poisson's ratio, 0.25. No scattering of phonons was calculated."]}, "run_times": {"this_calculation": ["PBE relaxation in a fixed cell for the elastic constants, 7 runs (28 atoms, 570 k-points): from 40 s (1 step) to 12 min (9 steps) on 16 vCPUs, summing to 48 min.", "PBE single point for the elastic constants (28 atoms, 570 k-points): 54 s on 16 vCPUs (AMD EPYC).", "Together these used 13 vCPU-hours."]}}